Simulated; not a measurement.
{"material": "amorphous B₅₃N₂₆Si₂₁ at 2.115 g/cm³", "nominal_atomic_percent": {"B": 53.0, "N": 26.0, "Si": 21.0}, "how_its_cells_were_made": "Learned potentials (NEPs) cooled 6 melts of about 100 atoms (starting temperature 3000 to 3300 K) at 7.1 to 120 K/ps, at the stated density. Of several coolings of each, the amorphous one of lowest energy was annealed by the learned potential PET-MAD. The amorphous ones were 4 from NEP89. VASP, in r²SCAN+rVV10 without spin, then relaxed each glass's atoms at 0 K. Springs hindered gas molecules from forming while it was hot. The density is an input. So fast a quench leaves far more dangling bonds than a real film has, and the composition may really crystallise or unmix.", "cell": "Number 3 of 4. One cell's values scatter about the glass's.", "atoms_in_the_cell": {"B": 52, "N": 26, "Si": 21}, "structure": {"method": "A learned potential's quench, last relaxed in r²SCAN+rVV10 by our DFT code.", "cubic_cell_side_angstrom": 10.598, "positions_angstrom": {"B": [[2.14, 2.48, 6.56], [7.27, 3.55, 5.86], [6.04, 4.6, 5.44], [0.88, 8.56, 2.38], [2.33, 6.32, 9.71], [3.43, 2.16, 2.14], [3.02, 1.8, 8.59], [6.44, 3.52, 4.35], [2.48, 6.17, 7.16], [7.31, 1.43, 0.56], [6.98, 10.45, 2.06], [7.04, 4.05, 7.64], [4.88, 9.83, 5.03], [1.91, 2.48, 2.42], [5.51, 0.52, 2.92], [9.86, 2.45, 3.64], [9.37, 0.58, 3.39], [1.77, 7.42, 1.47], [9.71, 1.48, 2.17], [0.4, 4.96, 6.16], [4.09, 0.94, 6.77], [4.2, 5.79, 2.59], [2.02, 0.05, 5.67], [1.2, 3.97, 1.76], [5.75, 5.16, 10.52], [8.39, 3.18, 6.85], [5.69, 3.65, 9.81], [0.41, 10.09, 7.74], [8.77, 10.24, 4.68], [6.1, 6.21, 7.33], [9.96, 3.8, 6.94], [5.73, 1.94, 8.21], [0.26, 2.72, 2.32], [3.15, 10.49, 3.34], [6.0, 8.44, 6.85], [5.77, 2.4, 0.41], [4.22, 7.46, 8.55], [5.09, 2.11, 2.01], [6.79, 2.79, 1.68], [0.68, 4.93, 0.52], [9.11, 2.82, 8.35], [8.75, 9.16, 6.91], [1.1, 9.18, 3.97], [1.38, 3.41, 5.33], [2.51, 0.67, 1.92], [1.07, 0.17, 9.25], [0.15, 9.32, 5.38], [5.46, 5.48, 1.48], [6.34, 2.22, 3.28], [0.95, 2.85, 3.82], [7.93, 1.36, 2.22], [7.03, 0.75, 3.64]], "N": [[9.32, 9.26, 5.57], [7.26, 9.13, 7.01], [5.12, 0.25, 6.07], [5.13, 8.51, 5.61], [1.26, 5.44, 7.28], [4.37, 1.51, 8.07], [2.91, 6.42, 5.78], [1.51, 5.14, 9.93], [3.12, 6.51, 8.44], [5.48, 7.46, 7.84], [7.51, 0.27, 4.96], [10.27, 3.64, 8.36], [7.17, 5.52, 8.0], [6.86, 1.03, 8.01], [2.38, 0.84, 9.46], [4.51, 10.3, 3.67], [6.05, 3.33, 8.46], [2.39, 7.36, 0.13], [9.71, 9.43, 7.97], [2.75, 1.17, 6.24], [2.18, 10.06, 4.35], [0.22, 10.36, 10.37], [5.61, 5.8, 6.04], [4.72, 6.68, 3.6], [2.29, 2.92, 7.95], [0.93, 9.99, 6.41]], "Si": [[3.67, 8.46, 10.23], [2.15, 5.6, 2.47], [5.65, 7.18, 0.25], [1.27, 4.22, 8.5], [7.44, 4.63, 2.2], [9.28, 9.86, 9.6], [3.26, 0.06, 0.19], [0.65, 10.45, 1.55], [8.11, 1.26, 9.28], [5.47, 0.44, 0.75], [8.14, 7.95, 0.02], [9.84, 7.44, 2.76], [7.38, 5.87, 9.69], [1.92, 5.31, 4.77], [6.76, 0.16, 6.54], [6.2, 6.87, 2.68], [4.49, 6.92, 5.27], [9.86, 5.88, 4.7], [7.77, 8.58, 2.27], [9.33, 5.77, 0.98], [8.58, 3.91, 4.27]]}}, "density": {"method": "It's an input.", "g_per_cm3": 2.11}, "pressure": {"method": "The static pressure at that density, in r²SCAN+rVV10 by our DFT code.", "known_error": "It was within 1.5 GPa of VASP's in 19 films. It depends on the quench, and isn't a prediction of a deposited film's stress.", "gpa": -2.1}, "thermal_conductivity": {"method": "Calculated by the harmonic theory of Allen and Feldman, in r²SCAN+rVV10 without spin, by our plane-wave PAW DFT code. That relaxed the cell's atoms again at its volume, to 0.003 eV/Å, and found its force constants by perturbation theory, at 500 eV and the k-point (¼, ¼, ¼). They were interpolated to 4×4×4 wavevectors. The long-ranged forces of the Born charges are left out in this cell, where the filled and empty levels at that k-point, which may be a defect's, lie within 0.5 eV, and the levels there are smeared by 0.05 eV. A mode's diffusivity sums its couplings to the others by the heat flux, and we gave that sum's delta function a Gaussian's standard deviation of 1.8 meV, which is four spacings of the lower half of the modes. The modes have Bose–Einstein statistics, and the structure is frozen at every temperature. Anharmonicity, the long free paths of sound waves, any electrons' heat and a film's interfaces are left out.", "known_error": "It failed its check, and can read far too low. For 17 films of silicon nitride, silicon and carbon at room temperature, it gave a median 0.7 of the measured value, and 0.4 to 1.0 for eight in ten. It told them apart no better than one constant does. Hydrogenated silicon came out at a third of the measured value, and a bulk diamond-like carbon at under a tenth. Three carbon films read 0.8 to 1.5 at room temperature, and 0.4 to 0.9 at 100 K.", "at_300_k_w_per_m_k": 0.989, "along_x_y_and_z_at_300_k_w_per_m_k": [1.08, 0.818, 1.07], "by_temperature_w_per_m_k": {"100 K": 0.41, "150 K": 0.622, "200 K": 0.782, "250 K": 0.901, "300 K": 0.989, "400 K": 1.11, "500 K": 1.18, "600 K": 1.22}}, "notes_on_the_results": {"remarks": ["2 of the 6 melts ended with crystallites or stacked layers, and are left out."]}, "run_times": ["r²SCAN+rVV10 relaxation, perturbation theory and Allen–Feldman sums in our DFT code (99 atoms): 423 s on 16 vCPUs (AMD EPYC)."]}